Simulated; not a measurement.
{"material": "amorphous SiO₂/largely crystalline HfO₂ with an oxide layer of 50% Bi and 50% Ca", "family": "dipole layers between amorphous silica and largely crystalline hafnia", "design": {"dopant": "Ca", "codopant": "Bi", "share": 50}, "added_cations_1e14_per_cm2": {"Bi": 3.63, "Ca": 3.63}, "method": "Learned potentials made this structure. NEP89 quenched the two films, and PET-MAD relaxed them, and then, with every mass set to 25 u, melted the middle of the stack at 5000 K, held it at 3200 K for 4.5 ps, cooled it to 1400 K in 9 ps and then to 100 K, and relaxed it. r²SCAN at 500 eV (PAW, Γ point, dipole correction) then relaxed it for up to 12 steps, towards 0.12 eV/Å. Atoms tagged 0 stayed where the potentials put them, and those tagged 2 moved as one body. The undoped stacks' and crystalline oxides' values were calculated beforehand in the DFT code, with the same PAW files. A threshold shift is the vacuum step of a blank, which is the same stack with a layer of HfO₂, less this stack's.", "check_against_measurements": "This method missed its check: for six elements, differences between mean shifts were 0.32 V off, where 0.25 was allowed and predicting no change gives 0.44. That supports a large change's direction, and not its size. The other quantities are unchecked. No measured shift was compared for Bi. No measured shift was compared for Ca.", "limits": "There is no silicon channel, gate metal or fixed charge, and the layer was put at the interface by hand. The potentials have no explicit long-range electrostatics. PET-MAD's energies favour large dipoles more than r²SCAN's do, so it probably exaggerates differences between layers. The slab's free faces can set its gap. The melt's height is fixed by an assumed volume for each oxide, which the added thickness mostly repeats.", "note": "This is one small glass. Its step scatters from glass to glass by 0.6 to 1.2 V, depending on the layer, so only the mean of many is a prediction. A state's shares are as the DFT code divides it among the atoms, and another division would give other shares.", "zero_of_the_shifts": "The blank only adds HfO₂ to HfO₂, which should shift nothing, yet its vacuum step lies 0.26 ± 0.05 V from that of the stack with no layer, for an unknown cause. So the zero of these shifts is unsure by about that much, and those from the blank were mostly more negative than the measured ones.", "threshold_shift_of_all_cells_V": {"mean": -0.897, "standard_error": 0.081, "cells": 127, "mean_from_the_stack_with_no_layer": -0.626}, "r2SCAN": {"vacuum_step_hafnia_less_silica_eV": -1.821, "slab_gap_eV": 2.246, "highest_filled_state_shares": {"O": 0.95, "Si": 0.04, "Hf": 0.0, "Bi": 0.0, "Ca": 0.01}, "lowest_empty_state_shares": {"O": 0.43, "Si": 0.02, "Hf": 0.01, "Bi": 0.54, "Ca": 0.01}, "threshold_shift_V": 0.176, "largest_force_left_eV_per_angstrom": 0.166, "dopants": {"Bi": {"effective_coordination_number": 3.44, "oxygen_bond_angstrom": 2.198, "share_of_its_oxygens_on_Si": 0.36, "share_of_its_oxygens_on_Hf": 0.71}, "Ca": {"effective_coordination_number": 5.46, "oxygen_bond_angstrom": 2.37, "share_of_its_oxygens_on_Si": 0.32, "share_of_its_oxygens_on_Hf": 0.73}}, "Si_O_Si_bridges": 43, "oxygens_on_one_Si": 10, "O_O_bonds": 0}, "structure_from_the_learned_potentials": {"cell_angstrom": [10.5, 10.5, 29.0], "elements": "O Si Si O O Si Si O O Si O O Si O O O O O Si O O O O O O O O O Si O O Si O O O Si Si O O O Si O O O Si O O Si O O Si Si Si O Si O O O O Si O O Si Si Si O Si Si O O O O O O Hf O Hf Hf O O O O Hf Hf O Hf O O O O O O Hf Hf O O Hf Hf O O Hf O O Hf Hf O O O O Hf Hf O O Hf O O Hf O O O O O Hf O O Hf O Hf O Hf O O O O Hf O O O Hf O O O O Hf Bi O O O Bi Bi O O O O O O Ca Ca Bi O Ca Ca", "tags": "011101000001011010001111010101010000000011110111101000111001010111011001112211222121221112221211221122122221111211211122121212111222221211221121111111111111111111", "positions_angstrom": [[0.079, 10.281, 7.599], [5.302, 6.42, 12.927], [7.221, 6.078, 10.388], [0.964, 3.84, 9.778], [1.404, 2.57, 7.395], [6.821, 3.148, 9.082], [5.028, 10.358, 6.964], [2.867, 2.865, 5.285], [10.083, 4.404, 7.619], [9.795, 4.608, 6.008], [2.537, 8.238, 8.368], [8.056, 2.593, 9.974], [1.362, 2.436, 5.774], [8.845, 6.253, 10.684], [4.083, 0.514, 10.912], [9.0, 10.304, 5.44], [6.705, 7.466, 9.692], [5.268, 10.115, 8.543], [1.043, 3.939, 8.195], [8.203, 4.44, 5.656], [8.449, 9.211, 8.894], [5.217, 7.954, 13.48], [10.018, 2.753, 11.662], [0.169, 8.253, 10.162], [4.459, 1.349, 6.66], [8.297, 8.668, 11.374], [0.972, 0.906, 5.384], [1.884, 6.508, 10.206], [0.024, 10.211, 5.962], [1.368, 6.108, 14.141], [4.045, 9.175, 6.43], [2.875, 0.874, 11.938], [6.815, 3.069, 7.439], [0.403, 8.743, 5.44], [2.076, 5.134, 7.8], [9.358, 0.05, 8.652], [3.682, 5.298, 8.022], [0.218, 3.483, 5.247], [10.279, 6.094, 5.558], [7.656, 1.917, 5.321], [3.53, 6.51, 10.653], [10.196, 7.755, 12.702], [3.864, 8.009, 10.904], [1.9, 10.151, 12.377], [0.621, 7.326, 6.181], [4.108, 5.424, 9.578], [2.052, 2.02, 11.142], [5.318, 0.541, 9.9], [6.546, 10.21, 10.57], [2.228, 7.192, 5.97], [9.582, 7.64, 11.248], [4.264, 2.882, 6.131], [7.805, 0.562, 6.185], [8.265, 0.832, 7.73], [8.944, 1.745, 11.024], [5.628, 2.117, 9.546], [6.828, 4.742, 9.538], [6.435, 10.212, 6.181], [4.238, 3.925, 7.389], [0.85, 4.606, 13.961], [4.31, 6.599, 7.269], [1.364, 4.233, 12.458], [3.308, 7.849, 6.979], [1.01, 3.217, 11.264], [1.208, 7.572, 9.091], [9.762, 0.706, 10.052], [7.058, 3.302, 5.868], [7.365, 8.919, 10.05], [7.347, 4.074, 15.773], [5.545, 3.432, 5.252], [0.199, 7.421, 7.765], [8.219, 1.101, 12.317], [3.883, 10.213, 15.631], [10.162, 5.754, 17.844], [4.265, 3.731, 22.227], [0.384, 3.733, 23.702], [5.796, 9.209, 19.647], [3.613, 7.248, 18.052], [5.681, 5.486, 21.744], [3.151, 5.48, 21.939], [2.825, 0.229, 23.75], [10.382, 0.501, 14.48], [6.929, 1.98, 23.328], [0.553, 5.364, 19.516], [8.402, 5.481, 21.94], [6.93, 8.979, 23.328], [9.777, 3.646, 20.069], [9.564, 0.482, 20.125], [1.943, 8.7, 14.666], [8.074, 7.229, 23.751], [5.634, 3.734, 23.7], [5.678, 1.983, 21.742], [8.494, 2.057, 19.469], [1.68, 8.978, 23.329], [4.346, 3.757, 20.144], [7.935, 7.035, 16.267], [1.68, 5.479, 23.33], [4.267, 7.231, 22.229], [6.812, 3.349, 19.517], [1.714, 3.944, 18.606], [1.68, 1.98, 23.328], [0.384, 0.233, 23.701], [1.709, 1.049, 16.389], [9.517, 3.73, 22.228], [9.516, 7.232, 22.228], [0.383, 7.235, 23.704], [0.429, 1.984, 21.744], [2.104, 8.585, 17.53], [6.812, 0.677, 19.138], [8.711, 7.125, 18.162], [5.757, 5.168, 19.636], [3.152, 8.98, 21.94], [4.74, 5.327, 17.868], [6.439, 5.799, 16.422], [8.075, 0.229, 23.75], [9.788, 7.154, 20.057], [1.999, 0.177, 14.512], [9.078, 1.794, 17.662], [2.825, 7.227, 23.752], [3.151, 1.982, 21.938], [5.077, 7.387, 16.352], [8.402, 8.981, 21.94], [3.018, 0.061, 17.551], [2.826, 3.73, 23.753], [9.944, 8.779, 17.896], [9.516, 0.231, 22.226], [4.466, 0.223, 20.217], [5.242, 1.972, 19.572], [1.444, 3.667, 15.166], [4.265, 0.231, 22.227], [5.633, 0.235, 23.7], [0.431, 5.485, 21.745], [8.402, 1.982, 21.938], [5.633, 7.234, 23.703], [0.792, 8.733, 19.356], [0.43, 8.984, 21.744], [1.816, 10.442, 19.234], [2.499, 6.097, 16.743], [6.93, 5.479, 23.329], [5.68, 8.984, 21.745], [4.834, 7.192, 19.888], [3.943, 1.795, 18.078], [8.076, 3.729, 23.752], [5.352, 8.967, 15.19], [7.64, 4.116, 13.77], [7.21, 5.747, 18.398], [9.726, 4.328, 14.193], [5.846, 5.552, 14.24], [0.91, 7.308, 15.861], [2.909, 3.951, 16.845], [7.371, 8.551, 18.754], [1.942, 6.967, 19.464], [4.538, 9.16, 18.112], [3.263, 1.37, 13.437], [3.923, 5.87, 12.201], [6.532, 6.034, 11.878], [1.998, 7.912, 12.527], [8.195, 10.209, 17.363], [8.798, 9.906, 13.548], [7.114, 9.874, 15.286], [1.262, 1.99, 19.73], [10.243, 2.351, 15.864]]}, "structure_after_r2SCAN": {"cell_angstrom": [10.5, 10.5, 29.0], "elements": "O Si Si O O Si Si O O Si O O Si O O O O O Si O O O O O O O O O Si O O Si O O O Si Si O O O Si O O O Si O O Si O O Si Si Si O Si O O O O Si O O Si Si Si O Si Si O O O O O O Hf O Hf Hf O O O O Hf Hf O Hf O O O O O O Hf Hf O O Hf Hf O O Hf O O Hf Hf O O O O Hf Hf O O Hf O O Hf O O O O O Hf O O Hf O Hf O Hf O O O O Hf O O O Hf O O O O Hf Bi O O O Bi Bi O O O O O O Ca Ca Bi O Ca Ca", "tags": "011101000001011010001111010101010000000011110111101000111001010111011001112211222121221112221211221122122221111211211122121212111222221211221121111111111111111111", "positions_angstrom": [[0.079, 10.281, 7.599], [5.554, 6.199, 12.848], [7.318, 6.052, 10.248], [0.935, 3.819, 9.756], [1.404, 2.57, 7.395], [6.872, 3.141, 9.065], [5.028, 10.358, 6.964], [2.867, 2.865, 5.285], [10.083, 4.404, 7.619], [9.795, 4.608, 6.008], [2.537, 8.238, 8.368], [8.149, 2.686, 9.982], [1.362, 2.436, 5.774], [8.946, 6.224, 10.44], [4.223, 0.458, 10.997], [9.0, 10.304, 5.44], [6.725, 7.46, 9.67], [5.268, 10.115, 8.543], [1.043, 3.939, 8.195], [8.203, 4.44, 5.656], [8.498, 9.184, 8.878], [5.59, 7.714, 13.44], [10.17, 2.679, 11.669], [0.248, 8.263, 10.174], [4.459, 1.349, 6.66], [8.379, 8.585, 11.363], [0.972, 0.906, 5.384], [1.921, 6.463, 10.189], [0.024, 10.211, 5.962], [1.88, 6.052, 13.855], [4.045, 9.175, 6.43], [2.938, 0.874, 11.9], [6.815, 3.069, 7.439], [0.403, 8.743, 5.44], [2.076, 5.134, 7.8], [9.358, 0.05, 8.652], [3.682, 5.298, 8.022], [0.218, 3.483, 5.247], [10.279, 6.094, 5.558], [7.656, 1.917, 5.321], [3.576, 6.448, 10.685], [10.256, 7.421, 12.628], [3.831, 7.961, 10.969], [1.899, 10.211, 12.35], [0.621, 7.326, 6.181], [4.141, 5.41, 9.561], [2.157, 1.9, 10.906], [5.397, 0.51, 9.914], [6.655, 10.194, 10.546], [2.228, 7.192, 5.97], [9.645, 7.536, 11.188], [4.264, 2.882, 6.131], [7.805, 0.562, 6.185], [8.265, 0.832, 7.73], [9.0, 1.779, 11.009], [5.727, 2.085, 9.578], [6.853, 4.746, 9.414], [6.435, 10.212, 6.181], [4.238, 3.925, 7.389], [1.208, 4.595, 13.732], [4.31, 6.599, 7.269], [1.706, 4.089, 12.284], [3.308, 7.849, 6.979], [1.151, 3.105, 11.162], [1.235, 7.54, 9.086], [9.749, 0.688, 10.064], [7.058, 3.302, 5.868], [7.443, 8.876, 10.054], [7.887, 3.723, 15.355], [5.545, 3.432, 5.252], [0.199, 7.421, 7.765], [8.238, 1.255, 12.345], [4.102, 9.837, 15.255], [10.515, 5.15, 17.447], [4.826, 3.281, 21.798], [0.944, 3.284, 23.272], [6.344, 8.8, 19.189], [4.132, 6.788, 17.62], [6.241, 5.036, 21.315], [3.711, 5.031, 21.51], [3.385, -0.22, 23.32], [10.433, 0.758, 14.6], [7.489, 1.53, 22.898], [1.036, 4.891, 19.108], [8.963, 5.031, 21.51], [7.49, 8.529, 22.898], [10.239, 3.233, 19.695], [10.044, -0.002, 19.699], [1.625, 8.806, 14.578], [8.635, 6.779, 23.322], [6.194, 3.284, 23.27], [6.238, 1.534, 21.312], [8.887, 1.642, 19.215], [2.24, 8.528, 22.899], [4.851, 3.313, 19.723], [8.364, 6.668, 15.912], [2.24, 5.03, 22.9], [4.827, 6.781, 21.799], [7.292, 2.945, 19.078], [2.17, 3.488, 18.196], [2.24, 1.53, 22.898], [0.944, -0.216, 23.271], [2.177, 0.894, 16.43], [10.077, 3.281, 21.798], [10.076, 6.782, 21.798], [0.943, 6.785, 23.274], [0.989, 1.535, 21.314], [2.686, 8.178, 17.175], [7.338, 0.261, 18.764], [9.193, 6.696, 17.764], [6.237, 4.739, 19.219], [3.712, 8.53, 21.51], [5.244, 4.852, 17.458], [6.872, 5.401, 16.055], [8.635, -0.22, 23.32], [10.299, 6.694, 19.643], [1.974, 0.249, 14.494], [9.687, 1.526, 17.486], [3.385, 6.778, 23.322], [3.712, 1.532, 21.509], [5.501, 6.938, 16.017], [8.962, 8.531, 21.51], [3.576, -0.313, 17.265], [3.386, 3.28, 23.323], [10.525, 8.331, 17.554], [10.076, -0.218, 21.797], [4.969, -0.228, 19.741], [5.725, 1.554, 19.128], [1.623, 3.598, 14.973], [4.825, -0.218, 21.797], [6.193, -0.215, 23.271], [0.991, 5.035, 21.315], [8.962, 1.532, 21.508], [6.193, 6.784, 23.273], [1.342, 8.28, 19.064], [0.99, 8.534, 21.314], [2.376, 9.976, 18.942], [2.962, 5.665, 16.434], [7.49, 5.03, 22.899], [6.24, 8.534, 21.315], [5.345, 6.81, 19.433], [4.662, 1.371, 17.518], [8.636, 3.28, 23.322], [5.728, 8.735, 15.135], [8.093, 4.007, 13.306], [7.701, 5.36, 18.045], [10.064, 4.535, 13.917], [6.132, 5.186, 14.034], [1.292, 7.044, 15.668], [3.302, 3.522, 16.394], [7.964, 8.19, 18.369], [2.413, 6.504, 19.078], [5.234, 8.84, 17.501], [3.219, 1.478, 13.386], [4.175, 5.731, 12.107], [6.783, 5.903, 11.781], [1.956, 7.999, 12.403], [8.932, 9.907, 17.074], [9.044, 10.027, 13.505], [7.524, 9.708, 15.09], [1.358, 1.437, 18.937], [10.098, 2.987, 15.873]]}, "run_times": ["melt and quench of 2 cells with the learned potential PET-MAD, 64 runs (162 atoms): 3,067 to 6,773 s each on 4 vCPUs (AMD EPYC, Intel Xeon).", "r²SCAN relaxation, 128 runs (162 atoms): 112 to 903 s each on 16 vCPUs (AMD EPYC, Intel Xeon).", "HSE06 single point, 4 runs (162 atoms): 463 to 796 s each on 16 vCPUs (AMD EPYC)."]}